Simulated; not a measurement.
{"formula": "SrYS2", "space_group": "R-3m", "property": "relaxed structure and formation energy", "method": {"name": "r²SCAN", "program": "dft", "known_error": "On compounds other than oxides and halides in our tests, it missed measured formation enthalpies by 0.06 eV per atom and volumes by 1.6% on average. Its competing phases and elements may have used any of our builds. Put on one zero, their energies agreed within 0.13 meV per atom in nine of ten, but about one magnetic run in fifty ended in another state."}, "notes": ["A learned potential took the relaxation's first steps, and DFT finished it. No distortion of lower symmetry was looked for, except any that an order of spins or orbitals brings, so the crystal may be unstable against one.", "The hull is built from a list of measured and predicted phases of these elements, in the same method. Most of those were relaxed by a learned potential and then loosely by DFT, which in a few left the potential's cell as it was.", "In our tests the cohesive energies of 22 transition metals missed by 0.4 eV per atom on average, and a compound carries its elements' errors in proportion.", "The states at the Fermi level are averaged over about 0.1 eV.", "The formation energy is relative to fcc Sr (ferromagnetic in r²SCAN, unlike the real metal; the moments lower that metal by about 8 meV per Sr atom), hcp Y (ferromagnetic in r²SCAN, unlike the real metal; the moments lower that metal by about 40 meV per Y atom) and orthorhombic S₈.", "Our list of phases has no other structure of this formula, so none was compared."], "structure": {"cell": {"a": 4.032, "c": 20.263}, "sites": [["Sr", "3a", 0, 0, 0], ["Y", "3b", 0, 0, 0.5], ["S", "6c", 0, 0, 0.2432]], "relaxed_in": "r²SCAN", "before_relaxation": {"source": "a calculated one from the Alexandria database", "space_group": "R-3m", "cell": {"a": 4.039, "c": 20.376}, "sites": [["Sr", "3a", 0, 0, 0], ["Y", "3b", 0, 0, 0.5], ["S", "6c", 0, 0, 0.2433]]}}, "values": {"formation_energy_eV_per_atom": -2.334, "energy_above_hull_meV_per_atom": 29, "cohesive_energy_eV_per_atom": 5.29, "band_gap_eV": 0.0, "states_at_fermi_level_per_eV_per_atom": 0.35, "unenhanced_sommerfeld_coefficient_mJ_per_K2_per_mol_of_atoms": 0.83, "density_g_per_cm3": 4.2, "volume_Å3_per_atom": 23.77, "magnetic_order": "none", "dimensions_of_bonding": 3, "is_polar": false, "nearest_neighbours_Å": {"Y–S": 2.8, "Sr–S": 2.96}, "neighbours": {"Sr": "6 S at 2.96 Å [SrS₆ octahedron, angles 86 to 94°]", "Y": "6 S at 2.80 Å [YS₆ octahedron]", "S": "3 Y at 2.80 Å and 3 Sr at 2.96 Å"}, "lowest_mixture_of_other_formulas": [{"formula": "SrS", "space_group": "Fm-3m", "share_of_atoms": 0.5, "formation_energy_eV_per_atom": -2.464, "structure_is_from": "the Materials Project"}, {"formula": "YS", "space_group": "Fm-3m", "share_of_atoms": 0.5, "formation_energy_eV_per_atom": -2.264, "structure_is_from": "the Materials Project"}], "energy_above_that_mixture_meV_per_atom": 29}, "notes_on_the_results": {"notes": ["Through its 6 S, Sr shares edges with 6 Sr and 6 Y, and corners with 6 Y. Through its 6 S, Y shares edges with 6 Sr and 6 Y, and corners with 6 Sr.", "No lower state came from starting with parallel or opposed spins."]}, "run_times": {"relaxation_and_ground_state": ["The learned potential PET-MAD, first guess at the structure, which DFT may not use (4 atoms): 15 s on 4 vCPUs (AMD EPYC).", "r²SCAN single point, 6 runs: from 5 s (4 atoms, 108 k-points, spin-polarised) to 7 s (8 atoms, 196 k-points, spin-polarised, light settings) on 4 vCPUs (AMD EPYC), summing to 35 s.", "r²SCAN single point, 2 runs (8 atoms, 196 k-points, spin-polarised, light settings): 5 to 7 s each on 16 vCPUs (AMD EPYC).", "r²SCAN relaxation (4 atoms, 500 k-points, 4 steps): 8 s on 4 vCPUs (AMD EPYC).", "r²SCAN relaxation (4 atoms, 2,704 k-points, 4 steps): 9 s on 16 vCPUs (AMD EPYC).", "r²SCAN single point with band energies (4 atoms, 500 k-points, bands at 213 k-points): 8 s on 4 vCPUs (AMD EPYC).", "Together these used 10 vCPU-minutes."]}}